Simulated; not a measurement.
{"what": "The passage of one Ta atom through monolayer 1H-WSe₂ with no defect.", "series": ["Metals through monolayer 1H-WSe₂ with no defect (the metal changes)", "Ta through monolayer 1H-WSe₂ with no defect, under biaxial tension (the strain changes)", "Ta through openings in monolayer 1H-WSe₂ (the opening changes)", "Ta through sheets with no defect (the sheet changes)"], "method": "Plane-wave PAW DFT in our DFT code, with a smooth cutoff about 450 eV, Gaussian smearing of 0.01 eV, a dipole correction and a search for lower electronic states at each minimum and top. Structures, and every value that names no other method, are from r²SCAN+rVV10 on Γ alone, at its own lattice constant. The values of HSE06+rVV10, rev-vdW-DF2, RPBE are single points at those structures, and not their own minima or saddles. HSE06's rVV10 has our DFT code's own fitted damping. RPBE has no dispersion. Each value under energies includes the change that r²SCAN+rVV10 gave on a Γ-centred 3×3 k-mesh. The periodic cell is neutral, with one guest, and the sheet free-standing, with no substrate, metal film or field. Energies are static, with no zero-point or thermal terms, and with collinear spin and no spin–orbit coupling.", "search": "The learned potential PET-MAD-S 1.6 proposed the structures: it dropped the atom on up to ten spots of each face (or of one, where they're alike) and put it at 16 random places in the sheet, all within 2.5 Å of the cell's middle, and relaxed 5 ways through, of which 1 had its minima relaxed in DFT. The minima and tops given here were then relaxed in r²SCAN+rVV10, with every atom free and the cell fixed, the tops by a climbing elastic band. The atom was also dropped on any of the usual sites that those lacked in r²SCAN+rVV10 itself. The path is the lowest over all those hops, which may be joined through copies by symmetry. Hops that looked far lower than the highest weren't climbed. No path was tried on which the atom stays behind in place of one of the sheet's, so a lower route may exist.", "lab_check": "The barriers are unchecked, as we found no measured one for a metal's passage through a known opening. Against related measurements, mostly on supported sheets or bulk crystals, r²SCAN+rVV10 missed two of our marks. Taking a top under the free atom's energy plus 0.3 eV as passable, it gave 4 of 5 reported outcomes (3 of them inferred with DFT's help), but not the only one that was blocked, Au at bilayer silica. For K on graphene it gave a binding 46% (0.46 eV) stronger, and a height just over 7% lower, than those on graphite, against marks of 25% and 7%. It met our marks on 6 bond lengths in graphene's holes (1.2% off on average; 4 are EXAFS fits of N-doped carbon powders) and on adatoms' sites and magnetism (5 of 6 right, but not Co's site).", "known_errors": "The search can miss a lower path or minimum. A second one, with other random starts and twice the effort, moved 5 of 58 random cases' barriers by over 0.1 eV: one down by 0.4 eV (53%), and four up by 8 to 14%. Another learned potential led DFT to a barrier over 0.1 eV lower in 2 of 27 (by 4 to 5%), and to such a deeper minimum in 1 of 28 (by 7% of its binding). Cells about twice as large moved 10 barriers by 0.05 eV on average (1.5% of their mean, but 45% of the smallest), and their binding energies by up to 7%, though the cases that depend most on the k-mesh weren't among them. In 4 cases VASP, on the same structures, differed by up to 0.02 eV in the barrier (at most 8%) and up to 0.13 eV in the binding energy (29% of that one).", "definitions": "A minimum counts if the guest has pulled none of the sheet's atoms from its place, or else only where no other was found. A landing is the lowest such one that an atom dropped from that side relaxed into, which can lie within the sheet, or at which the proposed paths stopped at over 2.2 Å from the middle on that side, if the way from there has the same top. A barrier is the path's top over that landing, so it leaves out the energy to get away again afterwards. The binding energy is the free atom's and the empty sheet's, less that of the deepest minimum that counts, which needn't lie on the path. A height is over the sheet's middle plane, as that lies about the atom. The solid metal is bcc Ta.", "empty_sheet": {"cell": "W27Se54", "unstrained_lattice_constant_A": 3.299, "faces_are_alike": true, "widest_straight_channel_radius_to_the_nuclei_A": 1.9, "cell_moment_muB": {"r²SCAN+rVV10": 0.0, "HSE06+rVV10": 0.0, "rev-vdW-DF2": 0.0, "RPBE": 0.0}, "highest_filled_and_lowest_empty_level_from_the_upper_vacuum_eV": {"r²SCAN+rVV10": [-5.34, -3.64], "HSE06+rVV10": [-5.56, -3.5]}}, "free_atom_moment_muB": {"r²SCAN+rVV10": 3.0, "HSE06+rVV10": 3.0, "rev-vdW-DF2": 3.0, "RPBE": 3.0}, "outcome": "A trap lies on the path, out of which the atom has to climb about 3.5 eV in r²SCAN+rVV10, more than the barrier from above. The highest hop stays outside the sheet, on one face, so the crossing itself is easier than the barrier. In r²SCAN+rVV10 the cell's moment is 5 μB at the upper landing and 3 at the top, so the barrier assumes that the spin changes freely on the way.", "energies": {"barrier_from_above_eV": {"r²SCAN+rVV10": 0.41, "HSE06+rVV10": 0.37, "rev-vdW-DF2": 0.31, "RPBE": 0.36}, "binding_energy_eV": {"r²SCAN+rVV10": 2.63, "HSE06+rVV10": 2.59, "rev-vdW-DF2": 2.76, "RPBE": 1.9}, "top_over_the_free_atom_eV": {"r²SCAN+rVV10": -1.58, "HSE06+rVV10": -1.48, "rev-vdW-DF2": -1.52, "RPBE": -0.83}, "top_over_the_deepest_minimum_eV": {"r²SCAN+rVV10": 1.06, "HSE06+rVV10": 1.11, "rev-vdW-DF2": 1.25, "RPBE": 1.08}, "deepest_minimum_over_the_solid_metal_eV": {"r²SCAN+rVV10": 5.67}, "top_over_the_solid_metal_eV": {"r²SCAN+rVV10": 6.73}}, "agreement": {"barrier_from_above": "The 4 functionals span 0.10 eV (24% of r²SCAN+rVV10's value), and agree on the sign.", "binding_energy": "The 4 functionals span 0.86 eV (33% of r²SCAN+rVV10's value), and agree on the sign.", "top_over_the_free_atom": "The 4 functionals span 0.75 eV (47% of r²SCAN+rVV10's value), and agree on the sign."}, "landing_from_above": {"height_A": 3.21, "nearest_neighbours_A": {"Se": [2.52, 2.52, 2.53], "W": [3.2]}, "guest_hirshfeld_moment_muB": 3.03, "guest_bader_charge_e": 0.72, "largest_move_of_a_sheet_atom_A": 0.13, "cell_moment_muB": {"r²SCAN+rVV10": 5.0, "HSE06+rVV10": 5.0, "rev-vdW-DF2": 5.0, "RPBE": 5.0}, "highest_filled_and_lowest_empty_level_from_the_upper_vacuum_eV": {"r²SCAN+rVV10": [-4.31, -3.72], "HSE06+rVV10": [-4.47, -3.52]}}, "deepest_minimum": {"height_A": -1.67, "nearest_neighbours_A": {"W": [2.42, 2.94, 3.01], "Se": [2.42, 2.42, 2.69, 2.72]}, "guest_hirshfeld_moment_muB": 0.24, "guest_bader_charge_e": 1.14, "sheet_bonds_opened": ["Se–W from 2.53 to 3.76 Å", "Se–W from 2.53 to 3.77 Å"], "largest_move_of_a_sheet_atom_A": 0.96, "cell_moment_muB": {"r²SCAN+rVV10": 1.0, "HSE06+rVV10": 1.0, "rev-vdW-DF2": 1.0, "RPBE": 1.0}, "highest_filled_and_lowest_empty_level_from_the_upper_vacuum_eV": {"r²SCAN+rVV10": [-4.45, -4.0], "HSE06+rVV10": [-4.69, -3.85]}}, "top_of_the_path": {"height_A": 3.0, "nearest_neighbours_A": {"Se": [2.42, 2.47, 2.56], "W": [3.01]}, "guest_hirshfeld_moment_muB": 2.24, "guest_bader_charge_e": 0.87, "largest_move_of_a_sheet_atom_A": 0.49, "cell_moment_muB": {"r²SCAN+rVV10": 3.0, "HSE06+rVV10": 3.0, "rev-vdW-DF2": 3.0, "RPBE": 3.0}, "highest_filled_and_lowest_empty_level_from_the_upper_vacuum_eV": {"r²SCAN+rVV10": [-4.23, -3.88], "HSE06+rVV10": [-4.45, -3.67]}, "energy_of_bending_the_sheet_alone_eV": 1.13}, "lower_minimum_with_an_atom_of_the_sheet_out_of_its_place": {"under_the_deepest_that_counts_eV": 2.36, "height_A": 2.02, "from_the_axis_A": 2.36, "nearest_neighbours_A": {"Se": [2.33, 2.65, 2.65], "W": [2.67, 2.67, 3.16]}, "sheet_bonds_opened": ["Se–W from 2.53 to 4.61 Å", "Se–W from 2.53 to 4.11 Å", "Se–W from 2.53 to 4.60 Å"]}, "path": {"about": "From above to below, in r²SCAN+rVV10, without the finer mesh. Energies count from the landing from above, and the images' include the smearing's entropy.", "steps": [{"minimum_eV": 0.0, "height_A": 3.21, "nearest_neighbours_A": {"Se": [2.52, 2.52, 2.53], "W": [3.2]}}, {"hop": "climbed", "top_eV": 0.41, "images_height_A": [3.21, 3.0, 2.29, 2.01, 2.04, 2.04, 2.02], "images_eV": [0.0, 0.41, 0.17, -2.86, -2.7, -2.89, -3.07], "images_cell_moment_muB": [5.0, 3.0, 1.0, 1.0, 1.0, 1.0, 1.0], "its_dips_relaxed": [{"minimum_eV": -3.07, "height_A": 2.02, "nearest_neighbours_A": {"Se": [2.33, 2.65, 2.65], "W": [2.67, 2.68, 3.16]}}]}, {"minimum_eV": -3.07, "height_A": 2.02, "nearest_neighbours_A": {"Se": [2.33, 2.65, 2.65], "W": [2.67, 2.67, 3.16]}}, {"hop": "climbed", "top_eV": 0.15, "images_height_A": [2.02, 1.63, 1.06, 0.88, 0.47, 0.24, 0.03, -0.08, -0.09], "images_eV": [-3.07, -2.3, -1.53, -1.12, -1.08, -0.4, 0.15, -0.29, -0.55], "images_cell_moment_muB": [1.0, 1.0, 1.0, 1.0, 1.0, 1.0, 1.0, 1.0, 1.0]}, {"minimum_eV": -0.55, "height_A": -0.09, "nearest_neighbours_A": {"W": [2.47, 2.51, 2.52], "Se": [2.54, 2.54, 2.55, 2.64, 2.65, 2.67]}}, {"hop": "climbed", "top_eV": 0.15, "images_height_A": [-0.09, -0.09, -0.03, -0.25, -0.53, -0.84, -1.07, -1.63, -2.02], "images_eV": [-0.55, -0.21, 0.15, -0.55, -1.1, -1.1, -1.68, -2.29, -3.07], "images_cell_moment_muB": [1.0, 1.0, 1.0, 1.0, 1.0, 1.0, 1.0, 1.0, 1.0]}, {"minimum_eV": -3.07, "height_A": -2.02, "nearest_neighbours_A": {"Se": [2.33, 2.65, 2.65], "W": [2.67, 2.67, 3.16]}}, {"hop": "climbed", "top_eV": 0.41, "images_height_A": [-2.02, -1.94, -1.71, -1.79, -1.95, -2.27, -2.48, -3.0, -3.21], "images_eV": [-3.07, -2.57, -1.74, -0.82, -0.32, 0.21, 0.24, 0.41, 0.0], "images_cell_moment_muB": [1.0, 1.0, 1.0, 1.0, 1.0, 1.0, 1.0, 3.0, 5.0]}, {"minimum_eV": 0.0, "height_A": -3.21, "nearest_neighbours_A": {"Se": [2.52, 2.52, 2.53], "W": [3.2]}}]}, "structures": {"about": "Cartesian positions in Å, from r²SCAN+rVV10, of the guest and of 24 of the sheet's atoms about its way.", "cell": [[14.846, 8.572, 0.0], [-14.846, 8.572, 0.0], [0.0, 0.0, 17.0]], "empty": ["W 3.30 1.90 0.00", "Se -3.30 3.81 1.67", "Se -3.30 3.81 -1.67", "W 0.00 1.90 0.00", "Se 1.65 0.95 1.67", "Se 1.65 0.95 -1.67", "W -1.65 4.76 0.00", "Se 0.00 3.81 1.67", "Se 0.00 3.81 -1.67", "W 1.65 4.76 0.00", "Se 3.30 3.81 1.67", "Se 3.30 3.81 -1.67", "W 0.00 -3.81 0.00", "W -1.65 -0.95 0.00", "Se 0.00 -1.90 1.67", "Se 0.00 -1.90 -1.67", "W 1.65 -0.95 0.00", "Se 3.30 -1.90 1.67", "Se 3.30 -1.90 -1.67", "Se -3.30 -1.90 1.67", "Se -3.30 -1.90 -1.67", "W -3.30 1.90 0.00", "Se -1.65 0.95 1.67", "Se -1.65 0.95 -1.67"], "landing_from_above": ["Ta 0.00 1.91 3.28", "W 3.32 1.92 0.01", "Se -3.32 3.82 1.68", "Se -3.30 3.81 -1.67", "W 0.00 1.91 0.08", "Se 1.74 0.90 1.75", "Se 1.63 0.96 -1.61", "W -1.67 4.77 0.01", "Se 0.00 3.91 1.75", "Se 0.00 3.79 -1.61", "W 1.67 4.77 0.01", "Se 3.32 3.82 1.68", "Se 3.30 3.81 -1.67", "W 0.00 -3.81 0.00", "W -1.64 -0.98 0.01", "Se 0.00 -1.93 1.68", "Se 0.00 -1.90 -1.67", "W 1.64 -0.98 0.01", "Se 3.31 -1.93 1.67", "Se 3.29 -1.90 -1.67", "Se -3.31 -1.93 1.67", "Se -3.29 -1.90 -1.67", "W -3.32 1.92 0.01", "Se -1.74 0.90 1.75", "Se -1.63 0.96 -1.61"], "deepest_minimum": ["Ta 0.79 -0.44 -1.74", "W 3.30 1.98 -0.05", "Se -3.26 3.73 1.60", "Se -3.29 3.82 -1.73", "W 0.18 2.00 -0.21", "Se 1.67 1.13 1.71", "Se 1.89 1.66 -2.28", "W -1.65 4.76 -0.03", "Se 0.01 3.79 1.61", "Se 0.01 3.97 -1.74", "W 1.66 4.82 0.00", "Se 3.32 3.85 1.66", "Se 3.41 3.98 -1.62", "W -0.06 -3.85 -0.05", "W -1.69 -1.16 -0.22", "Se -0.12 -1.98 1.67", "Se -0.49 -2.43 -2.23", "W 1.74 -0.95 0.43", "Se 3.46 -2.01 1.89", "Se 3.14 -1.81 -1.53", "Se -3.28 -1.90 1.61", "Se -3.46 -2.01 -1.76", "W -3.25 1.88 -0.12", "Se -1.51 0.87 1.39", "Se -1.55 0.88 -1.85"], "top_of_the_path": ["Ta -0.19 1.94 3.11", "W 3.32 1.93 0.01", "Se -3.32 3.83 1.73", "Se -3.29 3.78 -1.62", "W 0.05 1.99 0.11", "Se 1.72 0.94 1.74", "Se 1.62 0.97 -1.60", "W -1.67 4.74 0.04", "Se 0.06 3.98 1.74", "Se 0.01 3.81 -1.62", "W 1.70 4.78 -0.01", "Se 3.34 3.83 1.67", "Se 3.31 3.81 -1.69", "W 0.00 -3.82 -0.01", "W -1.65 -1.01 0.04", "Se 0.00 -1.95 1.71", "Se -0.01 -1.90 -1.65", "W 1.62 -0.98 0.02", "Se 3.31 -1.92 1.66", "Se 3.28 -1.89 -1.66", "Se -3.33 -1.97 1.67", "Se -3.29 -1.89 -1.67", "W -3.33 1.90 0.09", "Se -1.96 0.73 1.98", "Se -1.60 0.98 -1.50"]}, "run_times": ["relaxation with r²SCAN+rVV10 in our DFT code (3 atoms): 8 s on 8 vCPUs (AMD EPYC).", "starting structures, relaxed by the learned potential PET-MAD-S 1.6 (81 atoms): 38 s on 4 vCPUs (AMD EPYC).", "r²SCAN+rVV10 relaxations in our DFT code, with searches for lower electronic states, 9 runs (81 to 82 atoms): 138 to 752 s each on 16 vCPUs (AMD EPYC, Intel Xeon).", "a search for resting places and paths, by the learned potential PET-MAD-S 1.6 (82 atoms): 1,975 s on 8 vCPUs (AMD EPYC).", "r²SCAN+rVV10 climbing elastic band in our DFT code, with a search for lower electronic states at its top, 4 runs (82 atoms): 2,481 to 6,125 s each on 16 vCPUs (AMD EPYC).", "single points in our DFT code, with searches for lower electronic states, by r²SCAN+rVV10, rev-vdW-DF2, RPBE, 5 runs (1 to 82 atoms): 84 to 1,510 s each on 16 vCPUs (AMD EPYC).", "HSE06+rVV10 single point in our DFT code, started from r²SCAN+rVV10's, with searches for lower electronic states, 4 runs (1 to 82 atoms): 16 to 85 s each on one H200.", "single points in our DFT code, with searches for lower electronic states, by r²SCAN+rVV10 (81 atoms): 428 s on 16 vCPUs (Intel Xeon).", "HSE06+rVV10 single point in our DFT code, started from r²SCAN+rVV10's, with searches for lower electronic states (81 atoms): 42 s on one H100.", "r²SCAN+rVV10 relaxation of the solid metal in our DFT code (1 atoms): 20 s on 8 vCPUs (AMD EPYC)."]}